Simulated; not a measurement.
{"formula": "Nb4Co2In5", "space_group": "P2/m", "property": "electric field gradients and quadrupole couplings", "method": {"name": "r²SCAN", "program": "dft", "known_error": "In our tests on 74 crystals, none a known magnet or with a U, 83 quadrupole couplings lay typically 10% from the measured ones, but small ones can be far off, and in four salts with nearly degenerate d orbitals Fe's Mössbauer splittings were mostly 1.6 to 3 times too large."}, "notes": ["The gradients are for atoms at rest. Vzz is the tensor's principal value of largest size. A coupling is the size of eQVzz/h, for the isotope's tabulated quadrupole moment Q (Stone, IAEA, INDC(NDS)-0833, 2021). A site's number counts its element's sites in the structure's order.", "Spin–orbit coupling is left out, which can move the gradients at and beside In. In our tests it moved some heavy elements' by next to nothing, and Bi's in Bi₂Se₃ by over half.", "The gradients are those of the magnetic state, whose order, uneven filling of the orbitals or slight distortion can give a site a gradient or an asymmetry that the structure's symmetry forbids. Where it makes a site's atoms differ, the largest is given. An NQR line leaves out the hyperfine field of that order, which would split it.", "The remaining notes are on the crystal's structure and ground state.", "r²SCAN puts the magnetic metals Cr, Fe and Co too low in energy beside many of their compounds, so one that has been made can seem unstable, most of all where that element is among its competing phases.", "r²SCAN can give a metal moments that are too large, or that the real one lacks, and can choose the wrong order."], "caution": "Some of these results are doubtful; see the notes after them.", "structure": {"cell": {"a": 7.535, "b": 3.021, "c": 9.043, "beta": 94.59}, "sites": [["Nb", "2m", 0.3055, 0, 0.5713], ["Nb", "2m", 0.2888, 0, 0.1645], ["Co", "2n", 0.4202, 0.5, 0.3709], ["In", "1b", 0, 0.5, 0], ["In", "2n", 0.0307, 0.5, 0.3383], ["In", "2n", 0.3608, 0.5, 0.8695]], "relaxed_in": "r²SCAN", "starting_structure": "a calculated one from the Alexandria database"}, "values": {"sites": {"Nb1": {"Vzz_1e21_V_per_m2": -9.72, "asymmetry": 0.92, "isotope": "93Nb", "quadrupole_coupling_size_MHz": 75.2, "highest_NQR_line_MHz": 11.6}, "Nb2": {"Vzz_1e21_V_per_m2": -10.6, "asymmetry": 0.7, "isotope": "93Nb", "quadrupole_coupling_size_MHz": 82.3, "highest_NQR_line_MHz": 13.2}, "Co": {"Vzz_1e21_V_per_m2": -4.99, "asymmetry": 0.99, "isotope": "59Co", "quadrupole_coupling_size_MHz": 50.7, "highest_NQR_line_MHz": 9.72}, "In1": {"Vzz_1e21_V_per_m2": 20.5, "asymmetry": 0.75, "Vzz_axis": "at 88° to its shortest bond (to Nb)", "isotope": "115In", "quadrupole_coupling_size_MHz": 382, "highest_NQR_line_MHz": 60.7}, "In2": {"Vzz_1e21_V_per_m2": -12.7, "asymmetry": 0.61, "Vzz_axis": "at 26° to its shortest bond (to Co)", "isotope": "115In", "quadrupole_coupling_size_MHz": 238, "highest_NQR_line_MHz": 38.4}, "In3": {"Vzz_1e21_V_per_m2": -10.8, "asymmetry": 0.24, "Vzz_axis": "towards a neighbouring Co", "isotope": "115In", "quadrupole_coupling_size_MHz": 203, "highest_NQR_line_MHz": 33.6}}}, "ground_state": {"method": "r²SCAN", "program": "dft", "energy_above_hull_meV_per_atom": 65, "magnetic_order": "antiferromagnetic"}, "notes_on_the_results": {"notes": ["By Löwdin's projections, In1's p orbital along the axis of Vzz holds 0.54 electrons, and the two across it 0.79 each on average; In2's p orbital along the axis of Vzz holds 0.89 electrons, and the two across it 0.69 each on average; In3's p orbital along the axis of Vzz holds 0.87 electrons, and the two across it 0.70 each on average. These counts move charge from anions to cations, so they compare only between sites with like neighbours, and to about 0.03 electron. In our tests such counts followed large changes of a gradient, but not always those of about 10%.", "At Nb1, Nb2 and Co, a coarser mesh of k-points may change the gradient by up to a quarter, or by 0.04 × 10²¹ V/m² where it is small.", "Where the asymmetry is near 1, Vzz's sign and axis say little."]}, "run_times": {"this_property": ["r²SCAN single point with electric field gradients, 2 runs (22 atoms, spin-polarised): 57 s (240 k-points) and 2.3 min (462 k-points) on 16 vCPUs (AMD EPYC).", "r²SCAN single point (22 atoms, 240 k-points, spin-polarised): 2.2 min on 16 vCPUs (Intel Xeon).", "Together these used 88 vCPU-minutes."]}}